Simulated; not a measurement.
{"formula": "TiFeIrGa", "space_group": "F-43m", "property": "lattice thermal conductivity", "of": {"temperature_K": 300}, "method": {"name": "the phonons' Boltzmann equation with three-phonon, four-phonon and isotope scattering but none by spins, and wave-like tunnelling between branches, on forces from r²SCAN", "program": "The DFT code, phono3py 4.13 and FourPhonon 1.3, with our own scripts for the force constants", "known_error": "In our test of r²SCAN near 300 K on 44 crystals that are bonded in three dimensions, it lay typically 13% above single crystals' measured values and 50% above polycrystals', and one in ten was off by a factor of 2. None of those was a metal or a magnet, or held hydrogen."}, "notes": ["The conductivity is a mean over directions, for the perfect lattice as it is at 0 K, whether or not that survives to this temperature.", "The force constants were fitted to the forces in 62 randomly displaced supercells, without the long-range forces of Born charges, for which the crystal's gap in r²SCAN is too narrow.", "The strongest bonds set the cubic forces' share, which says little of a loosely held atom.", "The carriers' medians are weighted by the heat that each mode carries, and that of the free path needn't be the product of the other two. These medians follow whichever modes still carry the heat, so more scattering can raise them.", "Branches are counted from the lowest at each wavevector.", "The phonons' mesh has 3,375 wavevectors, and a listed mode's share of the heat is that of all its equivalent wavevectors together. The modes nearest Γ also stand for the longer waves that the mesh misses, so their shares, and those of the lowest frequencies, depend on the mesh.", "Tunnelling between branches is in the conductivity, and is left out of the shares of the heat and of the medians.", "The grains' walls are taken to scatter every phonon.", "The crystal is taken as perfectly ordered, and any mixing of its elements on one kind of site, as in a solid solution, would usually lower the conductivity, and greatly if their masses differ widely.", "The heat capacity and the diffusivity too are the vibrations' alone.", "Wavevectors q are in the reciprocal axes of the conventional cell.", "The values leave out spin–orbit coupling.", "The remaining notes are on the crystal's structure and ground state.", "r²SCAN puts the magnetic metals Cr, Fe and Co too low in energy beside many of their compounds, so one that has been made can seem unstable, most of all where that element is among its competing phases.", "The ground state's two gaps alone don't show whether spin–orbit coupling has inverted the bands.", "r²SCAN can choose the wrong magnetic order, or give one to a crystal that really has none."], "caution": "The crystal's structure or ground state is in some doubt; see the notes after the results.", "values": {"conductivity_W_per_m_K": 16, "isotopically_pure_conductivity_W_per_m_K": 16, "conductivity_in_100_nm_grains_W_per_m_K": 9.7, "frequency_below_which_heat_is_carried_in_100_nm_grains_cm-1": {"50%": 98, "90%": 221}, "percent_of_heat_by_the_lowest_three_branches_in_100_nm_grains": 79, "lattice_thermal_diffusivity_mm2_per_s": 5.6, "isochoric_heat_capacity_MJ_per_m3_K": 2.86, "heat_carriers": {"median_free_path_nm": 59, "median_speed_km_per_s": 2.7, "median_lifetime_ps": 18, "percent_of_heat_capacity_that_carries_half_the_heat": 2.0}, "frequency_below_which_heat_is_carried_cm-1": {"50%": 87, "90%": 190}, "percent_of_heat_by_frequency_cm-1": {"0 to 25": 8, "25 to 50": 14, "50 to 75": 20, "75 to 100": 23, "100 to 125": 15, "125 to 150": 6, "150 to 175": 1, "175 to 200": 6, "200 to 225": 2, "225 to 250": 2, "over 250": 4}, "percent_of_heat_by_branch": {"1": 27, "2": 26, "3": 33, "4": 2, "5": 3, "6": 2, "7 to 12": 7}, "modes_that_carry_the_most_heat": [{"branch": 3, "at": "q = (1/15, 1/15, 1/15)", "equivalent_wavevectors": 8, "frequency_cm-1": 37, "speed_km_per_s": 5.6, "lifetime_ps": 58, "percent_of_heat": 3.9}, {"branch": 2, "at": "q = (1/15, 1/15, 1/15)", "equivalent_wavevectors": 8, "frequency_cm-1": 20, "speed_km_per_s": 3.0, "lifetime_ps": 160, "percent_of_heat": 3.1}, {"branch": 1, "at": "q = (1/15, 1/15, 1/15)", "equivalent_wavevectors": 8, "frequency_cm-1": 20, "speed_km_per_s": 3.0, "lifetime_ps": 160, "percent_of_heat": 3.1}, {"branch": 3, "at": "q = (1/5, 1/15, 1/15)", "equivalent_wavevectors": 24, "frequency_cm-1": 67, "speed_km_per_s": 5.1, "lifetime_ps": 26, "percent_of_heat": 3.0}, {"branch": 3, "at": "q = (1/5, 1/5, 1/15)", "equivalent_wavevectors": 24, "frequency_cm-1": 88, "speed_km_per_s": 4.7, "lifetime_ps": 26, "percent_of_heat": 2.3}, {"branch": 3, "at": "q = (4/15, 2/15, 0)", "equivalent_wavevectors": 24, "frequency_cm-1": 88, "speed_km_per_s": 4.6, "lifetime_ps": 27, "percent_of_heat": 2.3}, {"branch": 3, "at": "q = (2/15, 0, 0)", "equivalent_wavevectors": 6, "frequency_cm-1": 40, "speed_km_per_s": 5.2, "lifetime_ps": 55, "percent_of_heat": 2.2}, {"branch": 3, "at": "q = (2/15, 2/15, 0)", "equivalent_wavevectors": 12, "frequency_cm-1": 59, "speed_km_per_s": 5.3, "lifetime_ps": 32, "percent_of_heat": 2.2}], "heat_capacity_weighted_anharmonic_linewidth_percent_of_frequency": 0.37, "cubic_forces_at_classical_thermal_displacements_percent_of_harmonic": 12, "four_phonon_percent_of_heat_carrying_phonons_scattering": 4, "tunnelling_percent_of_conductivity": 1}, "structure": {"cell": {"a": 5.968}, "sites": [["Ti", "4a", 0, 0, 0], ["Fe", "4c", 0.25, 0.25, 0.25], ["Ir", "4d", 0.75, 0.75, 0.75], ["Ga", "4b", 0.5, 0.5, 0.5]], "relaxed_in": "r²SCAN", "starting_structure": "a calculated one from the Alexandria database"}, "ground_state": {"method": "r²SCAN", "program": "dft", "energy_above_hull_meV_per_atom": 46, "magnetic_order": "antiferromagnetic"}, "notes_on_the_results": {"notes": ["The forces are those of the antiferromagnetic state that was calculated, at 0 K. Its spins then have less symmetry than the crystal, so the fit averages the force constants over their domains, and misses the harmonic forces by 1.3%. Heat that the spins carry is left out, and so is their scattering of phonons. That scattering would lower the lattice's part, above all where the spins are disordered. In our test at 300 K, MnF₂, MnO and MnTe, and NiO and Fe₂O₃ with a U, came out at 0.7 to 1.4 times their measured conductivities, but Cr₂O₃ at 3.4 times.", "The conductivity would be 4% higher without four-phonon scattering, and 2% lower in the relaxation-time approximation.", "Our own correction for the longest sound waves, which phono3py's mesh samples poorly, gives 8% of the conductivity.", "By the fitted force constants, the lowest optical mode at Γ is 204 cm⁻¹, with 53% of its kinetic energy on Ga and 39% on Ir; and the lowest mode of the waves that double the cell, at L, is 106 cm⁻¹, moving the atoms mostly across the wavevector, with 79% of its kinetic energy on Ir and 14% on Ga. A mode can be low because its atoms are heavy, so these shares needn't show which atom is held most loosely.", "A separate calculation of its harmonic spectrum, by frozen waves, found no imaginary mode at its own wavevectors.", "The remaining notes are on the crystal's structure and ground state.", "Calculated moments can open a gap as narrow as this crystal's in one that is really a metal, as r²SCAN's do in TaSe₂, though a real gap may also be wider."]}, "run_times": {"this_property": ["Drawing of randomly displaced supercells: 1 s on 4 vCPUs (AMD EPYC).", "r²SCAN single point, 66 runs (spin-polarised): from 43 s (24 atoms, 54 k-points) to 3.6 min (40 atoms, 80 k-points) on 16 vCPUs, summing to 94 min.", "phono3py and FourPhonon, phonon Boltzmann transport with three-phonon scattering and randomly sampled four-phonon processes, after a fit of force constants to given forces (4 atoms, 3,375 three-phonon q-points): 2.1 min on 16 vCPUs (AMD EPYC).", "Together these used 26 vCPU-hours."]}}